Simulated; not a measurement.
{"formula": "Y3ScO6", "space_group": "Ia-3", "property": "point defect", "of": {"defect": "O vacancy"}, "method": {"name": "r²SCAN supercell at one k-point, searched from several starting structures in PBEsol, corrected for its size, and set against HSE06's band edges", "program": "VASP 6.6.1, with our DFT code for the band edges and the permittivity, and pydefect 0.10.1 for the correction", "known_error": "Seven anion vacancies' levels were 0.6 eV from measured ones on average; formation energies were 0.5 eV off for Schottky and Frenkel pairs, nearly all in halides, and a like calculation of neutral oxygen vacancies was 0.8 eV off."}, "notes": ["Charges from +2 to −2 were calculated, in a supercell of 80 atoms whose images lie 10.4 Å apart. There, at one mean-value k-point, away from Γ, VASP relaxed eleven defect structures with PBEsol, and then, with r²SCAN, the best at each charge that the defect held. A relaxation stops, often at its first step in the second functional, once it is predicted to gain under 4 meV more in the first or 8 meV in the second, and that gain is counted. One that runs out of steps may have up to 50 meV left. The size correction (after Kumagai and Oba) uses a static permittivity of 14.5.", "The remaining notes are on the crystal's structure and ground state.", "The gap in r²SCAN is typically 20 to 30% too narrow, by our tests."], "caution": "Some of these results are doubtful; see the notes after them.", "structure": {"cell": {"a": 10.421}, "sites": [["Y", "24d", 0.2856, 0, 0.25], ["Sc", "8a", 0, 0, 0], ["O", "48e", 0.0921, 0.1357, 0.6277]], "relaxed_in": "r²SCAN", "starting_structure": "an ordered model of a disordered alloy, made by putting other elements into a structure from the Materials Project or the Crystallography Open Database and relaxing it with the learned potential PET-OMat"}, "values": {"host_band_gap_eV": 5.37, "stable_charges": [2, 1, 0, -1, -2], "transition_levels": [{"charges": "+2/+1", "above_valence_band_eV": 3.05, "below_conduction_band_eV": 2.31}, {"charges": "+1/0", "above_valence_band_eV": 4.16, "below_conduction_band_eV": 1.21}, {"charges": "0/-1", "above_valence_band_eV": 4.98, "below_conduction_band_eV": 0.39}, {"charges": "-1/-2", "above_valence_band_eV": 5.31, "below_conduction_band_eV": 0.06}], "formation_energy_with_fermi_level_at_valence_band_top_eV": {"+2": -6.75, "+1": -3.69, "0": 0.47, "-1": 5.45, "-2": 10.76}, "formation_energy_with_fermi_level_in_mid_gap_eV": -1.38, "growth_for_these_energies": {"favours_the_defect": "most", "chemical_potentials_from_elements_at_0_K_eV": {"O": -6.43}, "in_equilibrium_with": ["the phases into which the crystal would decompose, in its place", "elemental Sc", "solid Sc₂O₃ from the Materials Project"]}, "opposite_growth": {"chemical_potentials_from_elements_at_0_K_eV": {"O": -1.1}, "in_equilibrium_with": ["the phases into which the crystal would decompose, in its place", "O₂ gas at 1000 K and 1 bar"], "adds_to_formation_energy_eV": 5.33}, "unpaired_electrons": {"+2": 0, "+1": 1, "0": 0, "-1": 1, "-2": 0}, "capture_of_a_carrier": {"charge_before": 1, "captures": "hole", "zero_phonon_line_eV": 3.05, "relaxation_energy_eV": 0.92, "mean_phonon_energy_meV": 51, "huang_rhys_factor": 17.9, "classical_barrier_to_nonradiative_capture_eV": 1.23, "emission_peak_if_radiative_eV": 2.13, "emission_width_at_300_K_eV": 0.59}}, "ground_state": {"method": "r²SCAN", "program": "our DFT code", "energy_above_hull_meV_per_atom": 29, "magnetic_order": "none"}, "notes_on_the_results": {"notes": ["Aligned by the mean electrostatic potential, HSE06's valence-band top lies 0.73 eV below r²SCAN's, and its conduction-band bottom 0.30 eV above r²SCAN's, whose gap is 4.34 eV with the supercell's settings. Unless it is said below, a deep level stays put while those edges move, so its depth changes by that edge's shift.", "At a charge of +2, its nearest Sc (at first 2.17 Å away) moves about 0.3 Å outwards, and its 3 nearest Y (at first 2.25 to 2.29 Å away) move about 0.2 Å outwards. At a charge of +1, with one unpaired electron and 74% of the atoms' spin on three Y and one Sc, its nearest Sc (at first 2.17 Å away) moves about 0.2 Å outwards, and its 3 nearest Y (at first 2.25 to 2.29 Å away) move about 0.1 Å outwards. At a charge of 0, its nearest Sc (at first 2.17 Å away) moves about 0.1 Å outwards, and its 3 nearest Y (at first 2.25 to 2.29 Å away) move about 0.05 Å outwards. At a charge of −1, with one unpaired electron and 54% of the atoms' spin on one Sc and two Y, its nearest Sc (at first 2.17 Å away) moves about 0.05 Å outwards, and its 3 nearest Y (at first 2.25 to 2.29 Å away) move by under 0.05 Å on average. At a charge of −2, its nearest Sc (at first 2.17 Å away) moves about 0.05 Å outwards, and its 3 nearest Y (at first 2.25 to 2.29 Å away) move about 0.05 Å inwards.", "These energies put the crystal 24 meV per atom above its competing phases of other formulas, which is within the functional's error, so it is taken as level with them, which narrows the chemical potentials' range or fixes them.", "At a charge of +1 the defect can capture a hole from the valence-band top, which frees 3.05 eV. The atoms then move, by 2.3 amu^½ Å in mass-weighted distance, and give 0.92 eV to phonons, so the emission peaks at 2.13 eV. Of that relaxation, 0.33 eV is the correction for the cell's size, mostly for the ions' polarisation beyond it. The motion and its forces are only those within the cell. By the forces that set off that motion, the phonons' mean energy is 51 meV, and so the Huang–Rhys factor is 18. That makes the band 0.51 eV wide at half its height in the cold, and 0.59 eV at 300 K. The two states' parabolas cross 1.2 eV up, which is the classical barrier to capture without light. Any error in HSE06's gap passes into these energies. Stiff modes rule the phonons' mean energy, so the Huang–Rhys factor is a lower bound. The hole is taken from its band's edge, though by this method it first traps itself in this crystal, by 0.50 eV, which would lower the zero-phonon line by as much. In our tests in GaN, this method's emission peaks were 0.15 to 0.9 eV too low.", "That near the conduction-band bottom, and at so high a charge, (−1/−2) may not lie in the gap at all, given the error of the correction for the cell's size.", "O₂ is taken as no richer than at 1000 K and 1 bar, and all else is at 0 K. With the Fermi level less than 3.69 eV above the valence-band top its energy is below zero, so it would form until it had pushed the Fermi level back.", "The level (−1/−2) lies inside r²SCAN's own conduction band, and would leave the gap if it moved with that edge to HSE06's. HSE06 often makes so wide a gap too narrow, by a few tenths of an eV or, in the widest, by over 2 eV, so levels may lie further from one edge or both than is given, and one just inside the true gap may be missed. The edges' error also passes into the formation energies of charged states, and of those with a shallow or localised carrier.", "The remaining notes are on the crystal's structure and ground state.", "The crystal lies 29 meV per atom above another structure of this formula, one built by analogy with a form of Ho₃ScO₆, in space group R-3."]}, "run_times": {"this_property": ["Our DFT code, r²SCAN single point (40 atoms, 3×3×3 k-mesh): 14 s on 4 vCPUs (Intel Xeon).", "Our DFT code, HSE06 single point with band energies (40 atoms, 2×2×2 k-mesh, bands at 1 k-point): 62 s on 16 vCPUs (AMD EPYC).", "Our DFT code, r²SCAN single point with band energies (40 atoms, 32 k-points, bands at 4 k-points): 19 s on 4 vCPUs (Intel Xeon).", "Our DFT code, r²SCAN DFPT Γ-point phonons, permittivity and Born charges with their ground state (40 atoms, 3×3×3 k-mesh, further k-points of its own for the field's response): 97 s on 16 vCPUs (AMD EPYC).", "pydefect, finite-size charge corrections, 16 runs: 2 to 3 s each on 4 vCPUs, summing to 41 s.", "Its runs, timed or not, include those on the perfect crystal, and any on an element, but not those behind its hull of competing phases."]}}